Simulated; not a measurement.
{"formula": "Mg2Ge", "space_group": "Fm-3m", "property": "the gap and the moments in HISS, a hybrid with two range separations", "method": {"name": "a middle-range hybrid, starting from the crystal as relaxed in r²SCAN", "program": "dft", "run_in": "HISS", "in_general": "HISS has exact exchange only at middle range (Lucero et al., 2012). Spin–orbit coupling and zero-point motion are left out. Allowing for those, in our tests it usually beat HSE06 in main-group semiconductors above 1.5 eV (tetrahedral ones mostly within 0.3), copper and silver halides, and wide-gap ionic crystals, though there it stays too narrow. Narrower gaps were too wide, and transition-metal oxides' by up to 3 eV. The DFT code gives the levels and the moments, and our own scripts find the band edges among them.", "caveats": ["The authors of HISS fitted its three parameters partly to the band gaps of a small set of solids, and this crystal may have been among them."]}, "notes": ["The DFT code calculated the crystal as relaxed in r²SCAN, with no atom moved, in HISS, which has exact exchange only at middle range, on PBE: at most 36%, where two electrons are 0.8 Å apart, and none where they meet or are far apart."], "values": {"band_gap_by_HISS_in_eV": 0.68, "excess_of_the_least_direct_gap_over_the_band_gap_by_HISS_in_eV": 1.4}, "structure": {"cell": {"a": 6.367}, "sites": [["Mg", "8c", 0.25, 0.25, 0.25], ["Ge", "4a", 0, 0, 0]], "relaxed_in": "r²SCAN", "starting_structure": "a measured one from the Crystallography Open Database"}, "notes_on_the_results": {"notes": ["Band gap (HISS): 0.68 eV, indirect, from Γ to X. The least direct gap is 2.08 eV, at Γ. r²SCAN's own gap is 0.44 eV, and its least direct gap is 1.67 eV."]}, "run_times": {"this_calculation": ["HISS single point with band energies (3 atoms, 6×6×6 k-mesh, bands at 1 k-point): 8 s on 16 vCPUs (Intel Xeon)."]}}